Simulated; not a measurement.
{"formula": "Ag3CrCl8", "space_group": "C222", "property": "electric field gradients and quadrupole couplings", "method": {"name": "r²SCAN+U+rVV10 (U = 1 eV on Cr)", "program": "dft", "known_error": "In our tests on 74 crystals, none a known magnet or with a U, 83 quadrupole couplings lay typically 10% from the measured ones, but small ones can be far off, and in four salts with nearly degenerate d orbitals Fe's Mössbauer splittings were mostly 1.6 to 3 times too large."}, "notes": ["The gradients are for atoms at rest. Vzz is the tensor's principal value of largest size. A coupling is the size of eQVzz/h, for the isotope's tabulated quadrupole moment Q (Stone, IAEA, INDC(NDS)-0833, 2021). A site's number counts its element's sites in the structure's order.", "The gradients are those of the magnetic state, whose order, uneven filling of the orbitals or slight distortion can give a site a gradient or an asymmetry that the structure's symmetry forbids. Where it makes a site's atoms differ, the largest is given. An NQR line leaves out the hyperfine field of that order, which would split it.", "The remaining notes are on the crystal's structure and ground state.", "r²SCAN+U+rVV10 can choose the wrong magnetic order, or give one to a crystal that really has none."], "caution": "Some of these results are doubtful; see the notes after them.", "structure": {"cell": {"a": 7.042, "b": 10.723, "c": 7.454}, "sites": [["Ag", "2a", 0, 0, 0], ["Ag", "4k", 0.25, 0.25, 0.7513], ["Cr", "2d", 0, 0, 0.5], ["Cl", "4g", 0, 0.229, 0], ["Cl", "4h", 0, 0.2211, 0.5], ["Cl", "8l", 0.2407, -0.0017, 0.7193]], "relaxed_in": "r²SCAN+U+rVV10 (U = 1 eV on Cr)", "starting_structure": "a calculated one from the Alexandria database"}, "values": {"sites": {"Ag1": {"Vzz_1e21_V_per_m2": 10.8, "asymmetry": 0.0}, "Ag2": {"Vzz_1e21_V_per_m2": -5.81, "asymmetry": 0.2}, "Cr": {"Vzz_1e21_V_per_m2": 0.47, "asymmetry": 0.19, "isotope": "53Cr", "quadrupole_coupling_size_MHz": 1.7, "highest_NQR_line_MHz": 0.855}, "Cl1": {"Vzz_1e21_V_per_m2": -18.7, "asymmetry": 0.16, "Vzz_axis": "at 90° to its shortest bond (to Ag)", "isotope": "35Cl", "quadrupole_coupling_size_MHz": 37.0, "highest_NQR_line_MHz": 18.6}, "Cl2": {"Vzz_1e21_V_per_m2": -16.2, "asymmetry": 0.28, "Vzz_axis": "at 90° to its shortest bond (to Cr)", "isotope": "35Cl", "quadrupole_coupling_size_MHz": 32.0, "highest_NQR_line_MHz": 16.2}, "Cl3": {"Vzz_1e21_V_per_m2": 7.87, "asymmetry": 0.2, "Vzz_axis": "towards a neighbouring Cr", "isotope": "35Cl", "quadrupole_coupling_size_MHz": 15.6, "highest_NQR_line_MHz": 7.83}}}, "ground_state": {"method": "r²SCAN+U+rVV10", "program": "dft", "energy_above_hull_meV_per_atom": 38, "magnetic_order": "ferrimagnetic"}, "notes_on_the_results": {"notes": ["By Löwdin's projections, Cl1's p orbital along the axis of Vzz holds 1.99 electrons, and the two across it 1.73 each on average; Cl2's p orbital along the axis of Vzz holds 1.96 electrons, and the two across it 1.74 each on average; Cl3's p orbital along the axis of Vzz holds 1.73 electrons, and the two across it 1.87 each on average. These counts move charge from anions to cations, so they compare only between sites with like neighbours, and to about 0.03 electron. In our tests such counts followed large changes of a gradient, but not always those of about 10%.", "At Ag1, Ag2 and Cr, a coarser mesh of k-points may change the gradient by up to a quarter, or by 0.04 × 10²¹ V/m² where it is small.", "The remaining notes are on the crystal's structure and ground state.", "The electrons with a U may settle in several states, and this is the lowest that a search found in this cell.", "The crystal comes out as a metal with its U, which suits insulators: a U favours moments, and an order of charges or orbitals that would open a gap can be missed."]}, "run_times": {"this_property": ["r²SCAN+U+rVV10 single point with electric field gradients, 2 runs (12 atoms, spin-polarised): 52 s (360 k-points) and 59 s (700 k-points) on 16 vCPUs (AMD EPYC).", "r²SCAN+U+rVV10 single point (12 atoms, 384 k-points, spin-polarised): 45 s on 16 vCPUs (AMD EPYC).", "Together these used 42 vCPU-minutes."]}}